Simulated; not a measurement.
{"formula": "LiMgPb2", "space_group": "P4/mmm", "property": "electric field gradients and quadrupole couplings", "method": {"name": "r²SCAN", "program": "dft", "known_error": "In our tests on 74 crystals, 83 quadrupole couplings of various elements lay typically 10% from the measured ones, and within 25% four times in five, though small ones can be far off."}, "notes": ["The gradients are for atoms at rest. Vzz is the tensor's principal value of largest size. A coupling is the size of eQVzz/h, for the isotope's tabulated quadrupole moment Q (Stone, IAEA, INDC(NDS)-0833, 2021).", "Spin–orbit coupling is left out, which can move the gradients at and beside Pb. In our tests it moved some heavy elements' by next to nothing, and Bi's in Bi₂Se₃ by over half.", "We haven't compared a gradient at Pb with measurement, so the known error doesn't cover it."], "caution": "Some of these results are doubtful; see the notes after them.", "values": {"sites": {"Li": {"Vzz_1e21_V_per_m2": 0.0}, "Mg": {"Vzz_1e21_V_per_m2": -0.04, "asymmetry": 0.51, "Vzz_axis": "along c", "isotope": "25Mg", "quadrupole_coupling_size_MHz": 0.205, "highest_NQR_line_MHz": 0.059}, "Pb": {"Vzz_1e21_V_per_m2": -1.89, "asymmetry": 0.22}}}, "structure": {"cell": {"a": 3.625, "c": 7.336}, "sites": [["Li", "1a", 0, 0, 0], ["Mg", "1b", 0, 0, 0.5], ["Pb", "2h", 0.5, 0.5, 0.2435]], "relaxed_in": "r²SCAN", "starting_structure": "a calculated one from the Alexandria database"}, "ground_state": {"method": "r²SCAN", "program": "dft", "energy_above_hull_meV_per_atom": 16, "magnetic_order": "none"}, "notes_on_the_results": {"notes": ["At Li, Vzz is under 0.005 in size, and is counted as zero.", "At Pb, a coarser mesh of k-points may change the gradient by up to a quarter, or by 0.04 × 10²¹ V/m² where it is small.", "The remaining notes are on the crystal's structure and ground state.", "The crystal's relaxation began in space group Pmmm with 4 atoms in the primitive cell, and ended within 0.03 Å of the higher symmetry of space group P4/mmm."]}, "run_times": {"this_property": ["r²SCAN single point with electric field gradients, 2 runs (4 atoms): 16 s (4,046 k-points) and 18 s (10,164 k-points) on 16 vCPUs (Intel Xeon)."]}}